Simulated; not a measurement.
{"formula": "Cu2NiBS4", "space_group": "I-4", "property": "relaxed structure and formation energy", "method": {"name": "r²SCAN", "program": "dft", "known_error": "On magnetic metals in our tests, it missed measured formation enthalpies by 0.08 eV per atom and volumes by 2% on average. Its competing phases and elements may have used any of our builds. Put on one zero, their energies agreed within 0.13 meV per atom in nine of ten, but about one magnetic run in fifty ended in another state."}, "notes": ["A learned potential took the relaxation's first steps, and DFT finished it. No distortion of lower symmetry was looked for, except any that an order of spins or orbitals brings, so the crystal may be unstable against one.", "The hull is built from a list of measured and predicted phases of these elements, in the same method. Most of those were relaxed by a learned potential and then loosely by DFT, which in a few left the potential's cell as it was.", "In our tests the cohesive energies of 22 transition metals missed by 0.4 eV per atom on average, and a compound carries its elements' errors in proportion.", "A label such as Cu1 counts that element's sites, in the structure's order.", "Our list of phases has no other structure of this formula, so none was compared.", "A non-collinear magnetic order, of which none was calculated, may be lower.", "Without a U, r²SCAN can turn an insulating sulfide or selenide with moments into a metal, as r²SCAN did GaV₄S₈ in our tests, though most such metals had no gap in HSE06 either.", "r²SCAN can give a metal moments that are too large, or that the real one lacks, and can choose the wrong order."], "caution": "Some of these results are doubtful; see the notes after them.", "values": {"formation_energy_eV_per_atom": -0.428, "energy_above_hull_meV_per_atom": 5, "cohesive_energy_eV_per_atom": 4.23, "band_gap_eV": 0.0, "states_at_fermi_level_per_eV_per_atom": 0.2, "unenhanced_sommerfeld_coefficient_mJ_per_K2_per_mol_of_atoms": 0.48, "density_g_per_cm3": 4.34, "volume_Å3_per_atom": 15.54, "magnetic_order": "antiferromagnetic", "kind_of_order_is_decided_in_this_method": true, "net_moment_μB_per_formula_unit": 0.0, "dimensions_of_bonding": 3, "is_polar": false, "nearest_neighbours_Å": {"B–S": 1.93, "Ni–S": 2.21, "Cu–S": 2.25}, "neighbours": {"Cu1": "4 S at 2.25 Å [CuS₄ tetrahedron]", "Cu2": "4 S at 2.28 Å [CuS₄ tetrahedron, angles 104 to 121°]", "Ni": "4 S at 2.21 Å [NiS₄ tetrahedron]", "B": "4 S at 1.93 Å", "S": "1 B at 1.93 Å, 1 Ni at 2.21 Å and 2 Cu at 2.25 and 2.28 Å"}, "shortest_distances_of_other_pairs_Å": {"Cu–Cu": 3.52, "Cu–Ni": 3.52}, "lowest_mixture_of_other_formulas": [{"formula": "Cu3BS4", "space_group": "I-42m", "share_of_atoms": 0.5, "formation_energy_eV_per_atom": -0.401, "structure_is_from": "Alexandria"}, {"formula": "NiS", "space_group": "P6_3/mmc", "share_of_atoms": 0.25, "formation_energy_eV_per_atom": -0.486}, {"formula": "CuBS2", "space_group": "I-42d", "share_of_atoms": 0.25, "formation_energy_eV_per_atom": -0.446, "structure_is_from": "the Materials Project"}], "energy_above_that_mixture_meV_per_atom": 5}, "structure": {"cell": {"a": 5.02, "c": 9.869}, "sites": [["Cu", "2a", 0, 0, 0], ["Cu", "2c", 0, 0.5, 0.25], ["Ni", "2b", 0, 0, 0.5], ["B", "2d", 0, 0.5, 0.75], ["S", "8g", 0.217, 0.2749, 0.6354]], "relaxed_in": "r²SCAN", "before_relaxation": {"source": "a calculated one from the Alexandria database", "space_group": "I-4", "cell": {"a": 5.003, "c": 9.954}, "sites": [["Cu", "2a", 0, 0, 0], ["Cu", "2c", 0, 0.5, 0.25], ["Ni", "2b", 0, 0, 0.5], ["B", "2d", 0, 0.5, 0.75], ["S", "8g", 0.214, 0.2728, 0.6352]]}}, "notes_on_the_results": {"notes": ["The states at the Fermi level are averaged over about 0.1 eV. Its bands overlap so little that this average may be what gives it most of them, so they and the Sommerfeld coefficient are only rough.", "Through its 4 S, each Cu shares corners with 4 Cu (Cu–S–Cu 102°), 4 Ni and 4 B. Through its 4 S, Ni shares corners with 8 Cu and 4 B. Through its 4 S, B shares corners with 8 Cu and 4 Ni.", "The formation energy is relative to fcc Cu, ferromagnetic fcc Ni, α-rhombohedral B and orthorhombic S₈.", "It has no gap, as the valence and conduction bands overlap, by at least 0.14 eV."]}, "run_times": {"relaxation_and_ground_state": ["The learned potential PET-OMat, first guess at the structure, which DFT may not use (8 atoms): 11 s on 4 vCPUs (Intel Xeon).", "r²SCAN single point, 8 runs (8 atoms): from 10 s (75 k-points, spin-polarised) to 21 s (8×8×8 k-mesh, spin-polarised, light settings) on 4 vCPUs (AMD EPYC), summing to 1.9 min.", "r²SCAN single point, 6 runs (spin-polarised): from 14 s (8 atoms, 800 k-points) to 62 s (16 atoms, 256 k-points, light settings) on 16 vCPUs (AMD EPYC), summing to 2.6 min.", "r²SCAN relaxation, 2 runs (spin-polarised): 20 s (8 atoms, 432 k-points, 6 steps) and 23 s (16 atoms, 144 k-points, 4 steps) on 16 vCPUs (AMD EPYC).", "r²SCAN single point with band energies, 2 runs (16 atoms, 392 k-points, spin-polarised): 29 s (bands at 18 k-points) and 59 s (bands at 167 k-points) on 16 vCPUs (AMD EPYC).", "Together these used 84 vCPU-minutes."]}}